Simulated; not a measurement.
{"formula": "Er2CuGe6", "space_group": "Amm2", "property": "plasma frequency and Fermi velocity", "method": {"name": "r²SCAN", "program": "Our DFT code and BoltzTraP2 26.3.1", "known_error": "In our tests on 28 metals, its plasma frequencies missed the measured ones by 13% in the median and were mostly too high, most of all in the magnets Fe and FeSn, at 1.7 and 2.6 times the measured."}, "notes": ["BoltzTraP2 interpolated the bands from 4005 irreducible k-points. The sums over the Fermi surface are at 300 K, without spin–orbit coupling. The plasma frequency is Drude's, unscreened. All electrons are taken to have one mean free path λ, which isn't calculated. Correlations that make electrons heavier are left out.", "The remaining notes are on the crystal's structure and ground state.", "Er is calculated as trivalent, with its 4f electrons held in the core, so their moment and levels are left out. Its PAW file is pslibrary's, regenerated with an added f projector that was set by agreement with VASP."], "values": {"plasma_frequency_eV": 3.98, "rms_fermi_velocity_1e5_m_per_s": 7.4, "resistivity_times_mean_free_path_1e-16_ohm_m2": 25.0, "lowest_plasma_frequency_eV": 2.96, "highest_plasma_frequency_eV": 4.53, "resistivity_times_mean_free_path_along_best_axis_1e-16_ohm_m2": 21.0, "resistivity_times_mean_free_path_along_worst_axis_1e-16_ohm_m2": 36.0}, "structure": {"cell": {"a": 4.056, "b": 3.985, "c": 21.166}, "sites": [["Er", "2a", 0, 0, 0], ["Er", "2a", 0, 0, 0.3351], ["Cu", "2b", 0.5, 0, 0.5557], ["Ge", "2a", 0, 0, 0.6158], ["Ge", "2a", 0, 0, 0.7321], ["Ge", "2b", 0.5, 0, 0.1165], ["Ge", "2b", 0.5, 0, 0.2332], ["Ge", "2b", 0.5, 0, 0.4473], ["Ge", "2b", 0.5, 0, 0.8752]], "relaxed_in": "r²SCAN", "starting_structure": "a calculated one from the Materials Project"}, "ground_state": {"method": "r²SCAN", "program": "our DFT code", "energy_above_hull_meV_per_atom": 69, "magnetic_order_without_4f_moments": "none"}, "notes_on_the_results": {"notes": ["The plasma frequency is 4.53 eV along b, 4.28 along a and 2.96 along c, with a root mean square of 3.98. On their own k-mesh, these sums have 0.21 states per eV and atom at the Fermi level.", "The resistivity times λ is 21.0 × 10⁻¹⁶ Ω m² along b, 22.4 along a and 36.0 along c, with a harmonic mean of 25.0."]}, "run_times": {"this_property": ["Our DFT code, r²SCAN single point with band energies, 10 runs (9 atoms, 320 k-points): from 15 s (bands at 96 k-points) to 81 s (bands at 2,003 k-points) on 16 vCPUs (AMD EPYC), summing to 6.5 min.", "BoltzTraP2, band interpolation and Boltzmann transport, 4 runs (9 atoms, 4 bands): from 5 s (96 irreducible k-points) to 13 s (1,488 irreducible k-points) on 4 vCPUs (AMD EPYC), summing to 29 s.", "BoltzTraP2, band interpolation and Boltzmann transport (9 atoms, 4 bands, 4,005 irreducible k-points): 64 s on 32 vCPUs (AMD EPYC).", "Together these used 2.3 vCPU-hours."]}}